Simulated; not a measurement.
{"film": "Ir", "face": "Ir(111)", "precursor": "Ir(Me-amd)(CO)2", "co_reactants": ["chd"], "abbreviations": {"HMe-amd": "N,N'-dimethylacetamidine, C4H10N2", "Me-amd": "N,N'-dimethylacetamidinate, C4H9N2", "chd": "1,3-cyclohexadiene, C6H8", "C6H6": "benzene, C6H6"}, "about": "A calculated cycle of thermal atomic layer deposition (ALD), in growth on one face of the film itself, so it says nothing of nucleation on another material. Its values are calculated, and use a measurement only where they say so. The precursor and the process may never have been tried, and volatility wasn't calculated. * marks an adsorbed species, (g) a gas and (s) a solid. Formulas show which atoms are joined, and no multiple bonds.", "caveat": "In rev-vdW-DF2's tests of this slab with Cl, CO and an adatom, a finer k-mesh than the energies' moved an energy of adsorption by up to 0.02 eV (1.0%), a wider cell (where the site was the same) by 0.05 eV (2.3%), and more held layers by 0.06 eV (2.9%), where the percentages are of those energies' mean size.", "series": ["Thermal ALD on Ir(111) with chd, in which the metal's precursor changes", "Thermal ALD on Ir(111) from Ir(Me-amd)(CO)2, in which the co-reactant changes", "Thermal ALD from Ir(Me-amd)(CO)2 and chd, in which the film or its face changes"], "conditions": "Ir(Me-amd)(CO)2 at 10 Pa for 2 s, then chd at 100 Pa for 10 s, each followed by 5 s in vacuum.", "method": {"slab": "The slab was cut from the crystal at rev-vdW-DF2's lattice (a = 3.859 Å), and is 11.1 Å thick, with its lowest 67% of atoms held.", "dft": "Plane-wave PAW DFT in our DFT code. Each adsorbed fragment and each step was calculated alone on a slab about 11 to 14 Å wide. Learned potentials proposed poses and paths, and rev-vdW-DF2 gave the structures and the adsorbates' harmonic vibrations. r²SCAN+rVV10, optB88-vdW and RPBE are single points on those. optB88-vdW is close kin to rev-vdW-DF2, so their agreement shows little. RPBE has no dispersion, and can leave a molecule unbound on those structures, which acts as a false barrier to its landing, so its kinetics means little for bulky precursors.", "network": "The steps were listed by rule: the loss of each ligand, the scissions of small fragments, chosen transfers of H and of ligands, and the ways to volatile products. A step outside that list may be faster. A metal complex or silane that any of our cycles doses is taken only in the pose in which it lands, even where a step makes it on the face. Some have a form that is lower by 0.2 to about 2 eV, so such a step can be far too slow. A larger ligand breaks down only by the one or two routes that a rough search with the learned potential PET-MAD found easiest, and takes H in one order. That choice matters: for one Ru precursor, adding other cycles' carbon fragments cut the growth 7 to 600 times, and the precursor's own deposition thousands of times.", "rates": "Harmonic transition-state theory, on the adsorbates' own modes less a saddle's lowest, with those under 50 cm⁻¹ raised to that, and ideal gases with their full entropy. There's no tunnelling, and equivalent paths count once. Diffusion and a molecule's landing in its adsorbed state are assumed to have no barrier. An atom joins or leaves a solid, with no barrier, as a bare adatom. On a flat face a lone one usually lies well above the solid, so the last ligand may leave more easily at a real step or island. A metal atom can also do so with one of the face's O, as at a kink, and in a further run with one halogen. Either can give etching, which may or may not be real. Where DFT's layers of a compound film's own elements, or of Al or Zn, gather into islands, atoms also pass straight between those and the solids, which can speed etching as well as growth, though a step's values are a lone adatom's. Other atoms first have to leave theirs.", "simulation": "Our own mean-field rate equations, with 15 sites a nm² and nothing fitted to measurements, ran from the clean face for up to 100 cycles. Residues can go on building up for thousands, so even a growth that isn't marked as still changing may later fall, or stop. By-products never return, one with a metal, Si or B but no C or H leaves no faster than its vapour pressure in that functional allows (where it isn't also a reactant, and the calculated solids and 100 Pa of O2 can make it up; RPBE's is often many powers of ten above the others', and can give false etching), and the face keeps its structure. In a cycle, residues stay on top and block the face, and a solid that their chemical potentials favour is only noted. The precursor was also run by itself, on the steps that all its cycles on this face share, and once more with its metal's carbides, nitrides, oxides and phosphides free to grow and one atomic layer of the film within reach. Any carbon of its own can also become graphite, with no barrier, in a third such run, and in no other. In those three its own O, and its N except on a nitride, are crowded as its other fragments are. No other solid has a surface of its own, so the model can miss the growth of an oxide that ends a real window. The cycles ended sooner only where they repeated exactly, or were very slow to integrate. Any others are marked as still changing if their deposit varied by over 5% plus 0.005 atoms a nm² in the last 30, unless they swing. A swing's mean can depend on the time steps. Bare foreign adatoms that are under 1e-20 a site name no solid, unless the face also holds islands of them, or bare carbon chains.", "crowding": "A fragment's binding weakens as in DFT's layers of it, or of one with the same two or more atoms other than H, and steeply beyond the densest, which a small cell can make too sharp for a large ligand. Any other, and NH3, is raised by the layer's spreading pressure times its van der Waals footprint, and if it's volatile by at most its binding. Any attraction in DFT's layers is left out, unless single atoms gather into islands. A gas with a calculated vapour pressure counts as volatile above 1e-4 Pa, a sharp switch that can itself start or stop the growth. Only this cycle's own layers lend their curves, so another cycle on this face may crowd the same fragment differently. A molecule that may lie on top of the layer takes almost no room, so one that evaporates slowly can pile up past a layer. A metal complex's saddle is raised as its reactants are, and any other by the mean of its two sides. There are no hydrogen bonds between unlike species, so NH3 and H2O are hindered too much. In 5678 of our rev-vdW-DF2 calculations of a fragment or a saddle in a layer of another, made after this rule was chosen, the mean rise was 0.52 eV, and 0.80 eV by this rule, whose mean error was 0.50 eV (77% of the rises' mean size). 40% of those layers were of O, CO, Cl or F, and 75% on pure metals. A full layer can jam, since a step's products need their whole size in it, which can give a false lack of growth. Growth can be very sensitive to those sizes: making one residue 7% smaller cut one cycle's a hundredfold, and giving fragments that differ only in H their own sizes, in place of one, moved some onsets by over 200 K, in several functionals alike. The model also assumes that H crowds only H, that bare metal atoms crowd only each other, that a co-reactant's own O, N, halogen, Si, B, Al or Zn species crowd only each other (but for O beside a halide or oxide precursor), and that all the rest crowd each other. In DFT's layers those groups do crowd each other. The assumption stands in for a real layer's defects and for reactions on top of it, so the groups' amounts can add up to more than a real face holds. One further run has a single group. Where a layer was calculated in two cells, and its lone fragment binds more strongly in the wider one than in the narrower, that gain is left out, as is any smaller repulsion."}, "checks_against_measurements": ["This model missed our pass mark against published processes (70% of each outcome right, and temperatures within 50 K, better than guessing their median and 75% in order). So did an earlier version, whose cases guided its changes. It ran at its own doses, on flat faces, and is fitted to no case, but wasn't built blind to any. Growth counted, self-limited or not, at any temperature that the paper tried, unless one foreign solid stayed favoured. The figures are rev-vdW-DF2's. Its new cases are too few for a pass. Of 6 processes that grew the metal, it grew it in 3, but all of those are just old cases with one more dose. In 6 that grew an oxide or a nitride, it grew no metal, but nothing else either. For 7 precursors, its temperatures of decomposition were a mean 219 K from the published ones (42% of the absolute temperature; +162 K with its sign), or 120 K (23%; +40 K) if their carbon can become graphite, against 85 K for guessing their median. Many of the published ones are only upper bounds, and one is disputed. On the old cases, which are no test of the changes, it grew the metal in 19 of the 24 that did (RPBE in 4, and rev-vdW-DF2 in 2 if every adsorbate crowds every other), and wrongly in 3 of the 11 that didn't. It was off by 78 K (16%; +58 K) in 18 lowest reported temperatures of growth, against 47 K for guessing, and by 267 K (50%; +255 K) in 8 of decomposition, or 126 K (24%; +37 K) with graphite, against 86 K. Temperatures outside 50 to 650 °C count as those ends, and without graphite 9 of the 15 precursors didn't decompose below 650 °C. Most of the processes that grew the metal burn the ligands of Ru, Rh or Ir, and none confirms the model's growth from a chloride, or of a silicide or an aluminide.", "Against the tabulated enthalpies of 26 whole reactions of 12 precursors (halides, carbonyls and RuO₄), for each molecule of precursor, the mean absolute error was 1.57 eV (47% of the mean size) in rev-vdW-DF2, 1.59 (47%) in r²SCAN+rVV10, 1.94 (57%) in optB88-vdW and 1.76 (52%) in RPBE. Every one was too far uphill in every method, so the methods' spread doesn't show this error. VASP repeated three of them in all but RPBE, and was a further 0.05 to 0.36 eV uphill (2% to 13% of the error). In rev-vdW-DF2, 93 differences between them of over 0.3 eV (5.1 on average) were 15% off, and 95% had the right sign. So rev-vdW-DF2 missed our pass mark (0.5 eV and 15%). For 3 that burn two precursors' ligands, the mean absolute error was 5.53 eV (8.9% of the mean size) in rev-vdW-DF2, 4.46 (7.1%) in r²SCAN+rVV10, 5.67 (9.1%) in optB88-vdW and 4.88 (7.8%) in RPBE. So rev-vdW-DF2 missed our pass mark (the same).", "Against 15 barriers of small molecules on Ru, Rh, Ir and NiAl, derived from measurements (three are those of functionals that match molecular beams, one of them RPBE), the mean absolute error was 0.41 eV (46% of the mean size) in rev-vdW-DF2, 0.50 (55%) in r²SCAN+rVV10, 0.35 (39%) in optB88-vdW and 0.16 (18%) in RPBE. On average rev-vdW-DF2 put the 7 from the gas 0.56 eV (77%) too low, the 5 splittings on the surface 0.29 eV (31%) too low and the 3 recombinations 0.28 eV (22%) too high. In rev-vdW-DF2, 29 differences between them of over 0.2 eV (0.87 on average) were 58% off, and 86% had the right sign. So rev-vdW-DF2 missed our pass mark (0.2 eV and 25%, with differences under 50% off and 85% right in sign). RPBE met it. Trends between faces are barely tested. No measured case had a halogen, a precursor or a large ligand, or was on Mo or a silicide.", "Against 9 binding energies of H, O and small molecules on Ru, Rh and Ir, derived from measurements, the mean absolute error was 0.33 eV (29% of the mean size) in rev-vdW-DF2, 0.49 (43%) in r²SCAN+rVV10, 0.33 (29%) in optB88-vdW and 0.29 (25%) in RPBE. In rev-vdW-DF2, all of them were too strong. RPBE's error is mostly that of NH₃ and two alkanes, which it binds too weakly or not at all. In rev-vdW-DF2, 7 differences between them of over 0.2 eV (0.61 on average) were 25% off, and 100% had the right sign. So rev-vdW-DF2 missed our pass mark (0.2 eV and 25%, with differences under 50% off and 85% right in sign). Trends between faces are barely tested. No measured case had a halogen, a precursor or a large ligand, or was on Mo or a compound."], "this_network": {"fragments": 110, "steps": {"with a saddle": 157, "with an estimated top": 1}, "layers": 17}, "how_steps_are_given": "Each functional's list is the reaction energy and the barrier (electronic, in eV), and log10 of the rate constant per second at 200, 300 and 400 °C. All are for the bare face, and count from reactants that lie apart, so crowding changes them. A rate is the constant times each reactant's coverage, and a landing's is for one site at its dose's pressure. The bonds and the prefactor are rev-vdW-DF2's, and the prefactor goes with the electronic barrier at 300 °C. The lists of fastest steps rank only scissions, chosen transfers and desorption, and not additions or most other reverse steps, which may be faster.", "cycle": {"simulation": "rev-vdW-DF2's at 200 °C", "outcome": "self-limited growth, with solid C favoured", "its last cycle's balance for each Ir atom, to two figures, without traces but with side reactions, which an endless supply of gas can make huge": "Ir(Me-amd)(CO)2(g) + 6.2e+06 chd(g) → Ir(s) + 14 cyclo[CH2CH2CH2CH2CHCH](g) + 0.63 CH3NC(CH3)NCH2(g) + 6.2e+06 C6H6(g) + 0.37 CH3CN(g) + 0.24 CH2NH(g) + 0.12 HCN(g) + 2 CO(g) + 6.2e+06 H2(g) + 0.28 CH4(g)", "doubt": "For its gases to leave at 200 °C, the model's crowding has to weaken their binding: CH3NC(CH3)NCH2's by at least 1.3 eV. On a real face they may stay, or react in another way.", "route": "One closed route along that cycle's net flows, for one unit of Ir. Others run beside it, so its net reaction needn't be the balance. On balance this route takes up no chd.", "net": {"reaction": "Ir(Me-amd)(CO)2(g) → Ir(s) + CH3NC(CH3)NCH2(g) + 2 CO(g) + 1/2 H2(g)", "electronic energy, and free energy at 200, 300 and 400 °C with each gas at 1 bar, in eV": {"rev-vdW-DF2": [2.55, 0.64, 0.3, -0.04], "r²SCAN+rVV10": [2.72, 0.8, 0.46, 0.12], "optB88-vdW": [2.55, 0.63, 0.29, -0.05], "RPBE": [2.53, 0.61, 0.27, -0.07]}, "agreement": "The functionals agree on the sign at 300 °C, where they differ by up to 0.19 eV, or 58% of its mean size.", "by_other_methods": {"about": "Enthalpy at 298 K, partly from measurement. The gases and the solid's free atoms are in each method, in Gaussians, with rev-vdW-DF2's vibrations. The atoms condense by their elements' measured enthalpies of sublimation (CRC Handbook, 2000), and a compound forms from its elements in rev-vdW-DF2. It has no spin–orbit coupling, whose lowering of a heavy atom would put deposition further downhill. No rate or simulation uses it. Against the tabulated enthalpies of 12 reductions of gaseous halides and oxides by H₂, the mean absolute error was 0.46 eV (20% of the mean size) in ωB97M-V, 0.55 (23%) in ωB97M(2) and 0.35 (15%) in CCSD(T). So ωB97M-V missed our pass mark (0.5 eV and 15%). On the 26 reactions by which the slabs' methods were checked, the mean absolute error was 0.72 eV (21% of the mean size) in ωB97M-V, 0.85 (25%) in ωB97M(2) and 0.32 (9.4%) in CCSD(T). On the 3 that burn ligands, the mean absolute error was 1.68 eV (2.7% of the mean size) in ωB97M-V, 1.68 (2.7%) in ωB97M(2) and 0.32 (2.1%) in CCSD(T) (on the 1 that gave a value). No scored case had Rh or Ir.", "enthalpy_at_25_°C_eV": {"CCSD(T)": 2.01, "ωB97M-V": 1.7, "ωB97M(2)": 2.52}}}, "doses": [{"dose": "Ir(Me-amd)(CO)2", "sum": "Ir(Me-amd)(CO)2(g) → Ir(s) + CH3NC(CH3)NCH2(g) + 2 CO(g) + 1/2 H2(g)", "steps": [{"step": "Ir(Me-amd)(CO)2(g) → Ir(Me-amd)(CO)2*", "rev-vdW-DF2": [-3.39, 0.0, 3.6, 3.6, 3.6], "r²SCAN+rVV10": [-3.96, 0.0, 3.6, 3.6, 3.6], "optB88-vdW": [-3.36, 0.0, 3.6, 3.6, 3.6], "RPBE": [-1.46, 0.0, 3.6, 3.6, 3.6]}, {"step": "Ir(Me-amd)(CO)2* → Ir(CH3NC(CH3)NCH2)(CO)2* + H*", "rev-vdW-DF2": [-0.35, 0.47, 6.1, 6.7, 7.1], "r²SCAN+rVV10": [-0.49, 0.4, 6.9, 7.3, 7.6], "optB88-vdW": [-0.21, 0.52, 5.6, 6.3, 6.8], "RPBE": [0.4, 1.27, -2.5, -0.4, 1.1], "bonds_at_the_saddle": "C–H 1.64 Å", "log10_prefactor": 10.8}, {"step": "Ir(CH3NC(CH3)NCH2)(CO)2* → Ir(CO)2* + CH3NC(CH3)NCH2*", "rev-vdW-DF2": [-0.12, 0.28, 9.3, 9.9, 10.2], "r²SCAN+rVV10": [-0.11, 0.29, 9.2, 9.7, 10.1], "optB88-vdW": [-0.2, 0.27, 9.4, 10.0, 10.3], "RPBE": [-0.58, 0.25, 9.6, 10.1, 10.5], "bonds_at_the_saddle": "Ir–C 2.21 Å", "log10_prefactor": 12.3}, {"step": "CH3NC(CH3)NCH2* → CH3NC(CH3)NCH2(g)", "rev-vdW-DF2": [3.32, 3.32, -14.9, -9.0, -4.8], "r²SCAN+rVV10": [3.77, 3.77, -19.8, -13.0, -8.2], "optB88-vdW": [3.23, 3.23, -13.9, -8.1, -4.1], "RPBE": [1.62, 1.62, 3.2, 6.0, 8.0], "log10_prefactor": 20.2}, {"step": "Ir(CO)2* → Ir(CO)* + CO*", "rev-vdW-DF2": [-0.04, 0.29, 9.3, 9.8, 10.2], "r²SCAN+rVV10": [-0.11, 0.22, 10.0, 10.4, 10.7], "optB88-vdW": [-0.03, 0.3, 9.2, 9.7, 10.1], "RPBE": [0.04, 0.43, 7.8, 8.6, 9.2], "bonds_at_the_saddle": "Ir–C 2.98 Å", "log10_prefactor": 12.4}, {"step": "Ir(CO)* → Ir* + CO*", "rev-vdW-DF2": [0.11, 0.48, 7.4, 8.2, 8.8], "r²SCAN+rVV10": [0.08, 0.45, 7.6, 8.4, 9.0], "optB88-vdW": [0.12, 0.52, 6.9, 7.9, 8.5], "RPBE": [0.26, 0.73, 4.7, 6.0, 7.0], "bonds_at_the_saddle": "Ir–C 2.27 Å", "log10_prefactor": 12.4}, {"step": "CO* → CO(g)", "times": "2", "rev-vdW-DF2": [2.18, 2.18, -6.5, -2.7, 0.0], "r²SCAN+rVV10": [2.43, 2.43, -9.2, -4.8, -1.8], "optB88-vdW": [2.13, 2.13, -6.0, -2.3, 0.4], "RPBE": [1.8, 1.8, -2.5, 0.7, 2.9], "log10_prefactor": 16.5}, {"step": "2 H* → H2*", "times": "1/2", "rev-vdW-DF2": [0.96, 1.01, 4.0, 6.0, 7.3], "r²SCAN+rVV10": [1.18, 1.19, 2.2, 4.4, 6.0], "optB88-vdW": [0.88, 0.95, 4.7, 6.5, 7.8], "RPBE": [0.77, 0.93, 4.9, 6.7, 7.9], "bonds_at_the_saddle": "H–H 0.76 Å", "log10_prefactor": 14.9}, {"step": "H2* → H2(g)", "times": "1/2", "rev-vdW-DF2": [0.05, 0.05, 11.1, 11.0, 11.0], "r²SCAN+rVV10": [0.06, 0.06, 11.0, 10.9, 10.9], "optB88-vdW": [0.06, 0.06, 11.0, 10.9, 10.9], "RPBE": [-0.02, 0.0, 11.8, 11.6, 11.5], "log10_prefactor": 11.4}, {"step": "Ir* → Ir(s)", "reaction_energy_eV": {"rev-vdW-DF2": -1.83, "r²SCAN+rVV10": -1.93, "optB88-vdW": -1.73, "RPBE": -1.72}}]}]}, "competing_reactions": {"fastest_steps_of_each_reactant_and_ligand": {"Ir(Me-amd)(CO)2*": [{"step": "Ir(Me-amd)(CO)2* → Ir(Me-amd)(CO)* + CO*", "rev-vdW-DF2": [-0.36, 0.07, 8.9, 9.0, 9.0], "r²SCAN+rVV10": [-0.52, 0.0, 10.0, 9.9, 9.8], "optB88-vdW": [-0.37, 0.14, 8.1, 8.3, 8.4], "RPBE": [0.11, 0.82, 0.9, 2.3, 3.4], "bonds_at_the_saddle": "Ir–C 2.39 Å", "log10_prefactor": 9.5}, {"step": "Ir(Me-amd)(CO)2* → Ir(CO)2* + Me-amd*", "note": "Its top is the highest of several saddles.", "rev-vdW-DF2": [-0.12, 0.31, 7.0, 7.6, 8.0], "r²SCAN+rVV10": [-0.17, 0.24, 7.7, 8.2, 8.5], "optB88-vdW": [-0.16, 0.33, 6.8, 7.4, 7.9], "RPBE": [-0.07, 0.81, 1.7, 3.2, 4.3], "bonds_at_the_saddle": "Ir–N 2.21 Å", "log10_prefactor": 10.3}, {"step": "Ir(Me-amd)(CO)2* → Ir(CH3NC(CH3)NCH2)(CO)2* + H*", "values": "as above"}, {"step": "Ir(Me-amd)(CO)2* → Ir(Me-amd)(CO)2(g)", "rev-vdW-DF2": [3.39, 3.39, -16.7, -10.5, -6.2], "r²SCAN+rVV10": [3.96, 3.96, -22.7, -15.5, -10.4], "optB88-vdW": [3.36, 3.36, -16.3, -10.2, -6.0], "RPBE": [1.46, 1.46, 3.9, 6.5, 8.3], "log10_prefactor": 19.3}], "chd*": [{"step": "chd* → cyclo[CH2CHCHCHCHCH]* + H*", "rev-vdW-DF2": [-0.48, 0.44, 9.2, 9.8, 10.3], "r²SCAN+rVV10": [-0.6, 0.4, 9.6, 10.2, 10.6], "optB88-vdW": [-0.42, 0.53, 8.2, 9.0, 9.6], "RPBE": [-0.35, 0.56, 7.9, 8.8, 9.4], "bonds_at_the_saddle": "C–H 1.48 Å", "log10_prefactor": 13.7}, {"step": "chd* → chd(g)", "rev-vdW-DF2": [2.53, 2.53, -7.9, -3.2, 0.0], "r²SCAN+rVV10": [2.96, 2.96, -12.5, -7.0, -3.3], "optB88-vdW": [2.38, 2.38, -6.3, -1.9, 1.1], "RPBE": [0.81, 0.81, 10.5, 11.9, 12.9], "log10_prefactor": 19.0}], "Me-amd*": [{"step": "Me-amd* → CH3NC(CH3)NCH2* + H*", "rev-vdW-DF2": [-0.35, 0.68, 7.0, 8.0, 8.8], "r²SCAN+rVV10": [-0.44, 0.63, 7.5, 8.5, 9.2], "optB88-vdW": [-0.25, 0.82, 5.5, 6.8, 7.7], "RPBE": [-0.11, 0.92, 4.4, 5.9, 7.0], "bonds_at_the_saddle": "C–H 1.41 Å", "log10_prefactor": 14.0}], "CO*": [{"step": "CO* → CO(g)", "values": "as above"}, {"step": "CO* → C* + O*", "rev-vdW-DF2": [1.25, 3.12, -20.5, -14.8, -10.8], "r²SCAN+rVV10": [1.18, 3.24, -21.8, -15.9, -11.8], "optB88-vdW": [1.36, 3.23, -21.7, -15.8, -11.7], "RPBE": [1.66, 3.49, -24.5, -18.1, -13.6], "bonds_at_the_saddle": "C–O 1.82 Å", "log10_prefactor": 12.6}]}, "the_precursor_alone": {"about": "One dose and purge of the precursor on the clean face at 400 °C, in rev-vdW-DF2's simulation.", "gases_given_off_less_taken_up_per_nm2": {"CO(g)": 350, "Ir(Me-amd)(CO)2(g)": -180, "H2(g)": 150, "CH3NC(CH3)NCH2(g)": 140, "HCN(g)": 39, "CH3CN(g)": 38, "C2H2(g)": 16}, "left_on_each_nm2": {"C*": 3.0, "CH*": 1.3, "C2*": 1.0, "CHC*": 0.31}, "one_of_its_routes": "Ir(Me-amd)(CO)2(g) → Ir(s) + CH3NC(CH3)NCH2(g) + 2 CO(g) + 1/2 H2(g)", "steps": [{"step": "Ir(Me-amd)(CO)2(g) → Ir(Me-amd)(CO)2*", "values": "as above"}, {"step": "Ir(Me-amd)(CO)2* → Ir(Me-amd)(CO)* + CO*", "values": "as above"}, {"step": "Ir(Me-amd)(CO)* → Ir(Me-amd)* + CO*", "rev-vdW-DF2": [0.04, 0.57, 8.9, 9.9, 10.7], "r²SCAN+rVV10": [0.1, 0.67, 7.8, 9.1, 10.0], "optB88-vdW": [0.02, 0.54, 9.3, 10.3, 11.0], "RPBE": [-0.7, 0.0, 13.0, 13.1, 13.1], "bonds_at_the_saddle": "Ir–C 2.47 Å", "log10_prefactor": 15.0}, {"step": "Ir(Me-amd)* → Ir* + Me-amd*", "rev-vdW-DF2": [0.26, 0.58, 4.8, 5.9, 6.6], "r²SCAN+rVV10": [0.22, 0.55, 5.0, 6.0, 6.8], "optB88-vdW": [0.27, 0.55, 5.0, 6.0, 6.8], "RPBE": [0.82, 1.25, -2.4, -0.1, 1.6], "bonds_at_the_saddle": "Ir–N 2.60 Å", "log10_prefactor": 10.9}, {"step": "Me-amd* → CH3NC(CH3)NCH2* + H*", "values": "as above"}, {"step": "CH3NC(CH3)NCH2* → CH3NC(CH3)NCH2(g)", "values": "as above"}, {"step": "CO* → CO(g)", "times": "2", "values": "as above"}, {"step": "2 H* → H2*", "times": "1/2", "values": "as above"}, {"step": "H2* → H2(g)", "times": "1/2", "values": "as above"}, {"step": "Ir* → Ir(s)", "values": "as above"}]}, "by_thermodynamics": {"about": "Each reactant's most favourable overall reaction by itself or with the film, whatever its rate, among the calculated solids and this network's gases, by rev-vdW-DF2's free energy at 300 °C.", "Ir(Me-amd)(CO)2": {"reaction": "Ir(Me-amd)(CO)2(g) → Ir(s) + 11/4 C(s) + CO2(g) + N2(g) + 9/4 CH4(g)", "electronic energy, and free energy at 200, 300 and 400 °C with each gas at 1 bar, in eV": {"rev-vdW-DF2": [-2.71, -4.66, -5.02, -5.37], "r²SCAN+rVV10": [-2.84, -4.79, -5.15, -5.5], "optB88-vdW": [-2.67, -4.62, -4.98, -5.33], "RPBE": [-2.54, -4.49, -4.85, -5.2]}, "agreement": "The functionals agree on the sign at 300 °C, where they differ by up to 0.30 eV, or 6% of its mean size."}, "chd": {"reaction": "chd(g) → 4 C(s) + 2 CH4(g)", "electronic energy, and free energy at 200, 300 and 400 °C with each gas at 1 bar, in eV": {"rev-vdW-DF2": [-2.61, -3.19, -3.29, -3.38], "r²SCAN+rVV10": [-2.76, -3.33, -3.44, -3.53], "optB88-vdW": [-2.65, -3.22, -3.32, -3.42], "RPBE": [-2.14, -2.71, -2.81, -2.91]}, "agreement": "The functionals agree on the sign at 300 °C, where they differ by up to 0.63 eV, or 20% of its mean size."}}, "decomposition_in_the_gas": {"method": "Single points in Gaussian bases in our DFT code, on PBE0-D3(BJ) structures, for the single steps that a search with the learned potential OrbMol-v2 found likeliest. Saddles have transition-state theory's rates, and bonds that break without one a ceiling, from rejoining at every collision. The rates are for 10 Pa of the vapour in 100 Pa of N2, and are forward ones alone, so less is lost where the products rejoin. Surfaces, chains and routes of several steps aren't counted, and can be far faster. Against 5 measured rates of silanes' and aluminium alkyls' eliminations at high pressure, the rates were off by a mean factor of 18.1 in ωB97M-V, 19.8 in PBE0-D3(BJ) and 86.0 in r²SCAN-D4. As free-energy barriers, in ωB97M-V, 8 differences between them of over 0.2 eV (0.68 on average) were 29% off, and 100% had the right sign. So ωB97M-V missed our pass mark (tenfold, with differences under 50% off and 85% right in sign). No transition metal's rate was checked, nor the slowing at low pressure. These rates aren't in the simulation.", "Ir(Me-amd)(CO)2": {"fastest_at_400_°C": "Ir(Me-amd)(CO)2 → Ir(Me-amd)(CO) + CO", "log10 of a ceiling on the calculated channels' forward rate per second at 200, 300 and 400 °C": {"ωB97M-V": [-10.6, -5.5, -1.9], "PBE0-D3(BJ)": [-13.8, -8.2, -4.2], "r²SCAN-D4": [-14.9, -9.1, -5.0], "ωB97M(2)": [-12.5, -7.1, -3.3], "CCSD(T)": [-11.4, -6.2, -2.5]}}, "chd": {"fastest_at_400_°C": "chd → cyclo[CH2CHCHCHCHCH] + H", "doubts": ["A molecule with a ring or a multiple bond often falls apart fastest by a shift of hydrogen, a retro-ene step or its ring's opening, which the total lacks."], "log10 of a ceiling on the calculated channels' forward rate per second at 200, 300 and 400 °C": {"ωB97M-V": [-17.9, -11.9, -7.6], "PBE0-D3(BJ)": [-15.8, -10.2, -6.2], "r²SCAN-D4": [-14.8, -9.3, -5.4], "ωB97M(2)": [-18.4, -12.3, -7.9], "CCSD(T)": [-18.5, -12.3, -8.0]}}}}, "simulated_growth": {"about": "Simulated every 25 °C. Growth is the metal's atoms a nm² in the last cycle, and counts from 0.15. It's unlimited, as in chemical vapour deposition, if it's over 30 or if a dose of the precursor by itself still deposits over a quarter as much after 200 to 1,900 s of it, on the shared steps, which lack any traps or routes that this cycle's add. That deposit may then still be changing, by tenfold or more. What one reactant deposits otherwise is named at about that share, and etching is a net loss of the metal. Such rates assume an endless supply of gas. Self-limited growth needn't be saturated, since the cycle may clear the residues that stop a reactant by itself. A window is where growth is self-limited, the metal's share of the deposit is within 9 at.% of the film's, the precursor doesn't go on depositing with its residues, and no foreign solid is named. One is named only if it's favoured at the end of every dose (in unlimited growth, of the precursor's), among the elements and the incomplete set of compounds, nearly all binary, that were calculated. The face also has to hold over one atom a nm² of each of its foreign elements, even if only in whole ligands, so a solid may be favoured within a window too. Of several, the one that gains most for each of its atoms is named, though another may be more stable. Where the cycles swing, and no solid passes that test in all of them, one that passes it in over half of them is named. All four functionals put every checked deposition from a halide, a carbonyl or RuO4 too far uphill, by about half of its enthalpy's mean size, so a lack of growth, or etching, may be false even where they agree.", "doubt": "The precursor's carbon has no sink in the model's main runs, so any that stays shuts the face, and limits the growth by assumption. A lack of deposition by the precursor alone, or a window's upper end, is therefore no sign that it's stable. In the other limit, if its carbon can also become graphite with no barrier, which may be too easy, the precursor alone first goes on depositing at 175 °C in rev-vdW-DF2. Only bare C atoms and chains become graphite, so any other fragments can jam the face, and delay that by over 100 K. Growth counts as self-limited at 200 °C in rev-vdW-DF2, though it's unlimited at a lower temperature. Only thresholds tell the two apart, so it may still rise in step with the dose. At 250 to 275 °C in rev-vdW-DF2; 100 and 325 °C in r²SCAN+rVV10 the cycles don't settle, but swing, and their mean is given. Such swings need the model's uniform layer, and may not be real.", "rev-vdW-DF2": {"outcomes": {"50 to 75 °C": "no growth of Ir", "100 to 150 °C": "no growth of Ir, with solid C favoured", "175 °C": "unlimited growth, with solid C favoured", "200 °C": "self-limited growth, with solid C favoured", "225 °C": "unlimited growth, with solid C favoured", "250 °C": "no growth of Ir, with solid C favoured", "275 °C": "unlimited growth, with solid C favoured", "300 to 350 °C": "no growth of Ir, with solid C favoured", "375 to 650 °C": "unlimited growth, with solid C favoured"}, "°C": [100, 150, 200, 250, 300, 350, 400], "Ir in a cycle": [0.018, 0.059, 0.86, 0.11, 0.0065, 0.088, 0.63], "Ir from the precursor alone, with no sink for its carbon": [0.025, 0.022, 0.056, 0.21, 2.4, 26, 170], "Ir from the precursor alone, if its residues can form solids, and its carbon graphite, with no barrier": [0.025, 0.026, 0.55, 5.0, 35, 300, 1600], "still_changing_in_the_last_cycle": "300, 350 and 425 to 450 °C", "earlier_cycles_that_did_grow_where_the_last_doesn't,_if_ten_or_more": {"125 °C": 13, "300 °C": 32}, "where_the_layer_swings_from_cycle_to_cycle_so_that_the_last_ones'_mean_is_given": "250 to 275 and 525 °C", "C left in broken ligands by its first dose": [7.5, 12, 14, 8.9, 11, 11, 7.0], "at_150_°C_where_the_cycles_give_no_growth": {"left_on_each_nm2": {"CHNC(CH3)NC*": 2.8, "CCHCHCHCC*": 0.59, "CHCNCH*": 0.16, "CNH2*": 0.14}, "most_limiting_step": "Ir(Me-amd)(CO)2* → Ir(CH3NC(CH3)NCH2)(CO)2* + H*, in the dose and purge of Ir(Me-amd)(CO)2. Its barrier on the bare face is 0.47 eV. Made ten times faster both ways, it raises the growth a few cycles later from 0.059 to 0.23, the most of 11 tried that pile up no residue. Over the last 20 of 200 more cycles the mean growth is 0.19 with that haste, and 0.061 without."}}, "r²SCAN+rVV10": {"outcomes": {"50 to 100 °C": "no growth of Ir", "125 °C": "self-limited growth", "150 to 225 °C": "no growth of Ir, with solid C favoured", "250 °C": "no growth of Ir", "275 to 300 °C": "no growth of Ir, with solid C favoured", "325 °C": "unlimited growth, with solid C favoured", "350 to 425 °C": "no growth of Ir, with solid C favoured", "450 to 650 °C": "unlimited growth, with solid C favoured"}, "°C": [100, 150, 200, 250, 300, 350, 400], "Ir in a cycle": [0.051, 0, 0.14, 0.13, 0.071, 0.0062, 0.064], "Ir from the precursor alone, with no sink for its carbon": [0.0091, 0.0076, 0.072, 0.11, 0.45, 3.7, 28], "Ir from the precursor alone, if its residues can form solids, and its carbon graphite, with no barrier": [0.0091, 0.008, 0.12, 1.4, 6.5, 52, 450], "still_changing_in_the_last_cycle": "300 and 475 °C", "earlier_cycles_that_did_grow_where_the_last_doesn't,_if_ten_or_more": {"150 °C": 21, "175 °C": 58, "200 °C": 63, "225 °C": 12, "250 °C": 14}, "where_the_layer_swings_from_cycle_to_cycle_so_that_the_last_ones'_mean_is_given": "100, 325 and 500 °C", "C left in broken ligands by its first dose": [8.1, 9.5, 15, 13, 7.8, 12, 8.5], "at_100_°C_where_the_cycles_give_no_growth": {"left_on_each_nm2": {"CO*": 8.6, "H*": 3.6, "CHNC(CH3)NC*": 0.48}}}, "optB88-vdW": {"outcomes": {"50 °C": "no growth of Ir", "75 to 150 °C": "no growth of Ir, with solid C favoured", "175 to 650 °C": "unlimited growth, with solid C favoured"}, "°C": [100, 150, 200, 250, 300, 350, 400], "Ir in a cycle": [0.052, 0.12, 0.65, 0.64, 1.2, 1.1, 4.7], "Ir from the precursor alone, with no sink for its carbon": [0.03, 0.064, 0.26, 1.4, 19, 120, 400], "Ir from the precursor alone, if its residues can form solids, and its carbon graphite, with no barrier": [0.03, 0.079, 0.9, 8.7, 76, 370, 1100], "still_changing_in_the_last_cycle": "100 to 125, 200, 275 to 350 and 400 to 425 °C", "earlier_cycles_that_did_grow_where_the_last_doesn't,_if_ten_or_more": {"100 °C": 24, "125 °C": 20, "150 °C": 17}, "C left in broken ligands by its first dose": [7.2, 12, 13, 9.6, 10, 10, 5.7], "at_150_°C_where_the_cycles_give_no_growth": {"left_on_each_nm2": {"CHNC(CH3)NC*": 3.2, "CHCNCH*": 0.16, "CNH*": 0.13}, "most_limiting_step": "Ir(Me-amd)(CO)2* → Ir(CH3NC(CH3)NCH2)(CO)2* + H*, in the dose and purge of Ir(Me-amd)(CO)2. Its barrier on the bare face is 0.52 eV. Made ten times faster both ways, it raises the growth a few cycles later from 0.12 to 0.49, the most of 11 tried that pile up no residue. Over the last 20 of 200 more cycles the mean growth is 0.36 with that haste, and 0.12 without."}}, "RPBE": {"outcomes": {"50 °C": "no growth of Ir", "75 to 175 °C": "no growth of Ir, with solid C favoured", "200 to 275 °C": "unlimited growth, with solid C favoured", "300 to 650 °C": "no growth of Ir, with solid C favoured"}, "°C": [100, 150, 200, 250, 300, 350, 400], "Ir in a cycle": [0.0086, 0.035, 0.22, 0.23, 0.14, 0.13, 0.14], "Ir from the precursor alone, with no sink for its carbon": [0, 0.019, 0.15, 0.12, 0.051, 0.049, 0.048], "Ir from the precursor alone, if its residues can form solids, and its carbon graphite, with no barrier": [0, 0.019, 0.22, 0.42, 1.0, 0.14, 0.14], "still_changing_in_the_last_cycle": "200, 250 to 525 and 600 to 650 °C", "earlier_cycles_that_did_grow_where_the_last_doesn't,_if_ten_or_more": {"300 °C": 77, "325 °C": 70, "350 °C": 71, "375 °C": 73, "400 °C": 79}, "C left in broken ligands by its first dose": [0.17, 0.79, 1.4, 1.4, 1.7, 1.2, 0.97], "at_175_°C_where_the_cycles_give_no_growth": {"left_on_each_nm2": {"CO*": 2.8, "CH*": 0.4, "CNH*": 0.39}, "most_limiting_step": "None was confirmed. Making CO* → CO(g) ten times faster both ways raises the growth a few cycles later from 0.14 to 0.44, the most of 12 tried that pile up no residue, but that gain fades. Over the last 20 of 200 more cycles the mean growth is 0.16 with that haste, and 0.14 without. No other step was followed so long."}}, "rev-vdW-DF2, if every adsorbate crowds every other": {"50 to 100 °C": "no growth of Ir", "125 to 650 °C": "unlimited growth, with solid C favoured"}}, "one_simulated_cycle": {"about": "Cycle 100 of rev-vdW-DF2's simulation at 200 °C, on each nm². Only the largest amounts are given.", "doses": [{"dose": "Ir(Me-amd)(CO)2", "gases_given_off_less_taken_up": {"CO(g)": 1.7, "H2(g)": 1.1, "Ir(Me-amd)(CO)2(g)": -0.86, "CH3NC(CH3)NCH2(g)": 0.54, "CH3CN(g)": 0.088, "HCN(g)": 0.069}, "left_after_its_purge": {"CHNC(CH3)NC*": 2.8, "CHCNCH*": 0.38, "CNH*": 0.24, "CCHCHC*": 0.11, "CNH2*": 0.084, "CN*": 0.055}}, {"dose": "chd", "gases_given_off_less_taken_up": {"chd(g)": -5300000, "C6H6(g)": 5300000, "H2(g)": 5300000, "cyclo[CH2CH2CH2CH2CHCH](g)": 12, "CH4(g)": 0.24, "CH3CN(g)": 0.23, "CH2NH(g)": 0.21}, "left_after_its_purge": {"CHNC(CH3)NC*": 2.5, "CNH*": 0.27, "CHCNCH*": 0.26, "CH*": 0.17, "CNH2*": 0.17, "CCHCHC*": 0.11}}]}, "simulated_window_up_to_400_°C": {"rev-vdW-DF2": "none", "r²SCAN+rVV10": "125 °C", "optB88-vdW": "none", "RPBE": "none", "agreement": "The functionals disagree on whether there is one.", "rev-vdW-DF2, if every adsorbate crowds every other": "none", "what the precursor's own deposition leaves of each window if its carbon can also become graphite with no barrier": {"r²SCAN+rVV10": "125 °C"}, "self-limited growth, without the window's other conditions": {"rev-vdW-DF2": "200 °C", "r²SCAN+rVV10": "125 °C", "optB88-vdW": "none", "RPBE": "none"}}}